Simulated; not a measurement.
{"formula": "LaGdCu2O4", "space_group": "P-3m1", "property": "Bader charges", "method": {"name": "r²SCAN, with Bader's analysis of the density", "program": "our DFT code", "known_error": "In our tests on over 100 crystals, our DFT code's and VASP's mean charges of an element differed by 0.01 e in the median, and by about 0.3 e at most, in perchlorates, where our DFT code's match a calculation with all the electrons."}, "notes": ["A Bader charge is not an oxidation state: in a salt it's usually smaller, and in an alloy it also counts how the atoms share the space.", "Our own script averages the atoms' charges, and gives any maximum of the density on a bond between two like atoms of a non-metal or metalloid to those atoms.", "The remaining notes are on the crystal's structure and ground state.", "r²SCAN binds monovalent Cu in oxides too weakly against divalent Cu and the metal, by about 0.1 eV for each Cu atom in our test against measurement. So it makes Cu₂O unstable against CuO and Cu, though the real one is stable.", "The gap in r²SCAN is typically 20 to 30% too narrow, by our tests.", "r²SCAN can choose the wrong magnetic order, or give one to a crystal that really has none."], "values": {"mean_charges_e": {"La": 2.12, "Gd": 2.17, "Cu": 0.53, "O": -1.34}, "mean_basin_volumes_Å3": {"La": 18.9, "Gd": 15.7, "Cu": 21.2, "O": 14.9}}, "structure": {"cell": {"a": 3.735, "c": 11.3}, "sites": [["La", "1a", 0, 0, 0], ["Gd", "1b", 0, 0, 0.5], ["Cu", "2d", "1/3", "2/3", 0.2553], ["O", "2d", "1/3", "2/3", 0.0961], ["O", "2d", "1/3", "2/3", 0.4143]], "relaxed_in": "r²SCAN", "starting_structure": "a calculated one from the Open Quantum Materials Database"}, "ground_state": {"method": "r²SCAN", "program": "our DFT code", "energy_above_hull_meV_per_atom": 39, "magnetic_order": "antiferromagnetic"}, "run_times": {"this_property": ["Our DFT code, r²SCAN single point with Bader charges (32 atoms, 144 k-points, spin-polarised): 4.1 min on 16 vCPUs (Intel Xeon)."]}}